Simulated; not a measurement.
{"formula": "ReB2", "space_group": "P6_3/mmc", "property": "relaxed structure and ground state", "method": {"name": "PBE", "program": "VASP 6.6.1", "in_general": "The crystal is relaxed with density functional theory in VASP, a plane-wave PAW code, using PBE, a GGA functional, with spin. DFT starts from a learned potential's guess (PET-MAD or PET-OMat) where that lies near the starting structure, and from the starting structure too where the guess goes far. A few collinear magnetic orders are tried wherever a moment survives, and the relaxation keeps the starting symmetry unless such an order lowers it. All this is at 0 K, for perfectly ordered crystals, without zero-point energy, spin–orbit coupling, a Hubbard U or long-range dispersion forces. VASP gives the energies, forces and stresses, and our own optimiser moves the atoms and the cell, with the stress corrected for the finite cutoff."}, "structure": {"cell": {"a": 2.91, "c": 7.497}, "sites": [["Re", "2c", "1/3", "2/3", 0.25], ["B", "4f", "1/3", "2/3", 0.5478]], "relaxed_in": "PBE", "starting_structure": "a measured one from the Crystallography Open Database", "before_relaxation": {"space_group": "P6_3/mmc", "cell": {"a": 2.9, "c": 7.478}, "sites": [["Re", "2c", "1/3", "2/3", 0.25], ["B", "4f", "1/3", "2/3", 0.548]]}}, "values": {"volume_Å3_per_atom": 9.16, "density_g_per_cm3": 12.55, "formation_energy_eV_per_atom": -0.431, "band_gap_eV": 0.0, "magnetic_order": "none"}, "measured": ["Measured at an unlisted temperature: a = 2.900 Å and c = 7.478 Å (Acta Crystallographica, 1962; COD 2310090). The relaxed volume is 0.9% larger. In the measured cell, the relaxed fractional coordinates put every atom within 0.01 Å of its measured place."], "notes_on_the_results": {"notes": ["Relaxed ReB₂: space group P6_3/mmc, 6 atoms in the primitive cell, 9.16 Å³ per atom, 12.55 g/cm³", "Neighbours: Re has 8 B (2 at 2.23 and 6 at 2.26 Å) and 6 Re at 2.91 Å. B has 3 B at 1.83 Å and 4 Re (1 at 2.23 and 3 at 2.26 Å).", "Formation energy: −0.431 eV per atom, from hcp Re (space group P6_3/mmc) and α-rhombohedral B (space group R-3m).", "Magnetism: no moments. No lower state came from starting with parallel spins.", "Band gap (PBE): none, so it is a metal. The density of states at the Fermi level, averaged over about 0.1 eV, is 0.21 per eV per atom."]}, "run_times": {"this_calculation": ["VASP, PBE single point, 4 runs (6 atoms): from 11 s (605 k-points, light settings) to 27 s (605 k-points, spin-polarised, light settings) on 16 vCPUs (AMD EPYC), summing to 74 s.", "The learned potential PET-OMat, finite-difference Hessian to precondition DFT's relaxation (6 atoms): 10 s on 4 vCPUs (AMD EPYC).", "VASP, PBE relaxation (6 atoms, 400 k-points, 2 steps): 19 s on 16 vCPUs (AMD EPYC).", "VASP, PBE single point with band energies (6 atoms, 1,176 k-points, bands at 162 k-points): 19 s on 16 vCPUs (Intel Xeon).", "Together these used 31 vCPU-minutes."]}}